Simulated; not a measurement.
{"formula": "CsScP2S7", "space_group": "C2", "property": "orbital make-up of the electronic states", "method": {"name": "r²SCAN+rVV10, with Löwdin's projections of the states", "program": "our DFT code", "known_error": "In our tests on 61 crystals, our DFT code and VASP agreed within 0.05 eV on a centre and 1 point on a share nine times in ten, but another choice of orbitals often changes a share by 10 to 60% of itself, and typically moves a centre by 0.1 eV, or by 0.3 for an early metal's d and 0.7 for a metal's p."}, "notes": ["Our DFT code projects the states on free atoms' orbitals, made orthogonal by Löwdin's method, and our own script averages over energy, so counts and shares are approximate.", "A shell's centre is the mean energy of the middle 80% of its filled states, over all its element's atoms, and its marks are the means around their 10% and 90% points. Its count includes its share of the bonds, so a formally empty shell has one too.", "Energies are from the valence-band top, and states are counted down to −17 eV. A shell may have gaps between its marks, so its centre is a mean and needn't be a level. Weight in a distant band can pull a mark far out, and the centre too.", "The shares of the highest filled and the lowest empty state are means over any states that are degenerate with them. Those within 0.3 eV can differ, since a flatter band nearby can outweigh that state.", "The rest of the states lies in shells that aren't named, such as most elements' outer s, or in no orbital, as between the atoms. Most metals' empty p shells aren't projected on, so their neighbours' counts and shares take in part of that weight.", "The empty d shell of Cs isn't projected on, so the other atoms' shares take in part of that weight.", "The d shell of Sc is wide enough to take in part of the neighbours' states, so its weight in the filled states can be too high.", "These states are calculated without spin–orbit coupling, which would split Cs 5p.", "The remaining notes are on the crystal's structure and ground state.", "The gap in r²SCAN+rVV10 is typically 20 to 30% too narrow, by our tests."], "structure": {"cell": {"a": 8.748, "b": 9.803, "c": 6.643, "beta": 98.45}, "sites": [["Cs", "2a", 0, 0, 0], ["Sc", "2b", 0, 0.6077, 0.5], ["P", "4c", 0.1946, 0.2539, 0.5877], ["S", "2b", 0, 0.1216, 0.5], ["S", "4c", 0.1277, 0.4166, 0.7385], ["S", "4c", 0.1651, 0.6362, 0.2134], ["S", "4c", 0.2037, 0.7831, 0.6622]], "relaxed_in": "r²SCAN+rVV10", "starting_structure": "a calculated one from the Open Quantum Materials Database"}, "values": {"filled_shells": {"Cs 5p": {"electrons_per_atom": 6.0, "centre_eV": -7.13, "lower_mark_eV": -7.4, "upper_mark_eV": -6.7}, "Sc 3d": {"electrons_per_atom": 1.6, "centre_eV": null, "lower_mark_eV": null, "upper_mark_eV": -0.7}, "P 3p": {"electrons_per_atom": 2.8, "centre_eV": null, "lower_mark_eV": null, "upper_mark_eV": -3.8}, "S 3p": {"electrons_per_atom": 4.6, "centre_eV": -2.12, "lower_mark_eV": -5.8, "upper_mark_eV": -0.4}}, "shares_within_0.3_eV_of_the_valence_band_top_percent": {"S 3p": 96, "Sc 3d": 2, "the rest": 2}, "shares_within_0.3_eV_of_the_conduction_band_bottom_percent": {"Sc 3d": 54, "S 3p": 21, "P 3p": 2, "the rest": 23}, "shares_of_the_highest_filled_state_percent": {"S 3p": 97, "Sc 3d": 2, "the rest": 2}, "shares_of_the_lowest_empty_state_percent": {"Sc 3d": 51, "S 3p": 20, "P 3p": 2, "the rest": 27}}, "ground_state": {"method": "r²SCAN+rVV10", "program": "our DFT code", "energy_above_hull_meV_per_atom": 0, "magnetic_order": "none"}, "notes_on_the_results": {"notes": ["Part of Sc 3d lies far down, among the s bands, which pull its lower mark down to −9.0 eV, and can pull its centre too, which comes out at −2.28 eV, so neither is given as a value.", "Part of P 3p lies far down, among the s bands, which pull its lower mark down to −12.8 eV, and can pull its centre too, which comes out at −7.47 eV, so neither is given as a value.", "The highest energy at which Cs 5p holds most of the states is −6.82 eV, and the next band begins 1.20 eV above that."]}, "run_times": {"this_property": ["Our DFT code, r²SCAN+rVV10 single point with density of states (11 atoms, 4×4×4 k-mesh, 9×9×9 k-mesh for the density of states): 60 s on 16 vCPUs (Intel Xeon)."]}}